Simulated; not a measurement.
{"formula": "Cr3Mn3B4", "space_group": "Amm2", "property": "electric field gradients and quadrupole couplings", "method": {"name": "r²SCAN", "program": "dft", "known_error": "In our tests on 74 crystals, none a known magnet or with a U, 83 quadrupole couplings lay typically 10% from the measured ones, but small ones can be far off, and in four salts with nearly degenerate d orbitals Fe's Mössbauer splittings were mostly 1.6 to 3 times too large."}, "notes": ["The gradients are for atoms at rest. Vzz is the tensor's principal value of largest size. A coupling is the size of eQVzz/h, for the isotope's tabulated quadrupole moment Q (Stone, IAEA, INDC(NDS)-0833, 2021). A site's number counts its element's sites in the structure's order.", "The gradients are those of the magnetic state, whose order, uneven filling of the orbitals or slight distortion can give a site a gradient or an asymmetry that the structure's symmetry forbids. Where it makes a site's atoms differ, the largest is given. An NQR line leaves out the hyperfine field of that order, which would split it.", "The remaining notes are on the crystal's structure and ground state.", "r²SCAN puts the magnetic metals Cr, Fe and Co too low in energy beside many of their compounds, so one that has been made can seem unstable, most of all where that element is among its competing phases.", "r²SCAN can give a metal moments that are too large, or that the real one lacks, and can choose the wrong order."], "caution": "Some of these results are doubtful; see the notes after them.", "values": {"sites": {"Cr1": {"Vzz_1e21_V_per_m2": -0.53, "asymmetry": 0.79, "isotope": "53Cr", "quadrupole_coupling_size_MHz": 1.94, "highest_NQR_line_MHz": 1.07}, "Cr2": {"Vzz_1e21_V_per_m2": 1.05, "asymmetry": 0.23, "isotope": "53Cr", "quadrupole_coupling_size_MHz": 3.8, "highest_NQR_line_MHz": 1.92}, "Mn1": {"Vzz_1e21_V_per_m2": 1.85, "asymmetry": 0.17, "isotope": "55Mn", "quadrupole_coupling_size_MHz": 14.8, "highest_NQR_line_MHz": 4.4}, "Mn2": {"Vzz_1e21_V_per_m2": -0.62, "asymmetry": 0.45, "isotope": "55Mn", "quadrupole_coupling_size_MHz": 4.92, "highest_NQR_line_MHz": 1.42}, "B1": {"Vzz_1e21_V_per_m2": -0.07, "asymmetry": 0.66, "Vzz_axis": "along b", "isotope": "11B", "quadrupole_coupling_size_MHz": 0.072, "highest_NQR_line_MHz": 0.038}, "B2": {"Vzz_1e21_V_per_m2": 0.1, "asymmetry": 0.9, "Vzz_axis": "along a", "isotope": "11B", "quadrupole_coupling_size_MHz": 0.101, "highest_NQR_line_MHz": 0.057}, "B3": {"Vzz_1e21_V_per_m2": -0.1, "asymmetry": 0.46, "Vzz_axis": "along c", "isotope": "11B", "quadrupole_coupling_size_MHz": 0.096, "highest_NQR_line_MHz": 0.05}}}, "structure": {"cell": {"a": 2.943, "b": 7.822, "c": 7.795}, "sites": [["Cr", "2a", 0, 0, 0], ["Cr", "4d", 0, 0.1751, 0.3236], ["Mn", "2a", 0, 0, 0.6495], ["Mn", "4e", 0.5, 0.2483, 0.0726], ["B", "2b", 0.5, 0, 0.2102], ["B", "2b", 0.5, 0, 0.4391], ["B", "4e", 0.5, 0.1149, 0.8215]], "relaxed_in": "r²SCAN", "starting_structure": "a calculated one from the Alexandria database"}, "ground_state": {"method": "r²SCAN", "program": "dft", "energy_above_hull_meV_per_atom": 35, "magnetic_order": "ferromagnetic"}, "notes_on_the_results": {"notes": ["By Löwdin's projections, B1's p orbital along the axis of Vzz holds 0.94 electrons, and the two across it 0.89 each on average; B2's p orbital along the axis of Vzz holds 0.91 electrons, and the two across it 0.92 each on average; B3's p orbital along the axis of Vzz holds 0.95 electrons, and the two across it 0.90 each on average. These counts move charge from anions to cations, so they compare only between sites with like neighbours, and to about 0.03 electron. In our tests an imbalance of under 0.2 electron followed the gradient poorly.", "At Cr1, Cr2, Mn1 and Mn2, a coarser mesh of k-points may change the gradient by up to a quarter, or by 0.04 × 10²¹ V/m² where it is small.", "Where the asymmetry is near 1, Vzz's sign and axis say little."]}, "run_times": {"this_property": ["r²SCAN single point with electric field gradients, 2 runs (10 atoms, spin-polarised): 2.6 min (2,016 k-points) and 3.7 min (4,356 k-points) on 16 vCPUs (AMD EPYC).", "r²SCAN single point (10 atoms, 1,000 k-points, spin-polarised): 77 s on 16 vCPUs (AMD EPYC).", "Together these used 2.0 vCPU-hours."]}}